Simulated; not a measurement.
{"formula": "Bi2ScIrO8", "space_group": "Cmmm", "property": "relaxed structure and formation energy", "method": {"name": "r²SCAN", "program": "The DFT code, and the DFT code for spin–orbit coupling, in r²SCAN's locally collinear form", "known_error": "On oxides and halides in our tests, it missed measured formation enthalpies by 0.07 eV per atom and volumes by 1% on average. Its competing phases and elements may have used any of our builds. Put on one zero, their energies agreed within 0.13 meV per atom in nine of ten, but about one magnetic run in fifty ended in another state."}, "notes": ["A learned potential took the relaxation's first steps, and DFT finished it. No distortion of lower symmetry was looked for, except any that an order of spins or orbitals brings, so the crystal may be unstable against one.", "The values with spin–orbit coupling rest on a further run, with no atom moved and the spins started along c. All the others leave it out. In our tests on four compounds of Pb, formation energies lay 0.12 eV per atom below measured enthalpies on average without the coupling, and 0.03 below with it.", "The hull is built from a list of measured and predicted phases of these elements, in the same method. Most of those were relaxed by a learned potential and then loosely by DFT, which in a few left the potential's cell as it was.", "In our tests the cohesive energies of 22 transition metals missed by 0.4 eV per atom on average, and a compound carries its elements' errors in proportion.", "Without spin–orbit coupling, which lowers free atoms of Tl, Pb, Bi and Po, the cohesive energy is too high.", "The states at the Fermi level are averaged over about 0.1 eV.", "A label such as O1 counts that element's sites, in the structure's order.", "Our list of phases has no other structure of this formula, so none was compared.", "Without a U, r²SCAN can turn an insulating oxide or halide with moments into a metal.", "The magnetic orders were compared without spin–orbit coupling, which is strong on Ir, and can change which is lowest.", "r²SCAN can give a metal moments that are too large, or that the real one lacks, and can choose the wrong order."], "caution": "Some of these results are doubtful; see the notes after them.", "values": {"formation_energy_eV_per_atom": -1.502, "energy_above_hull_meV_per_atom": 102, "cohesive_energy_eV_per_atom": 4.71, "band_gap_eV": 0.0, "states_at_fermi_level_per_eV_per_atom": 0.25, "unenhanced_sommerfeld_coefficient_mJ_per_K2_per_mol_of_atoms": 0.6, "density_g_per_cm3": 8.23, "volume_Å3_per_atom": 13.17, "magnetic_order": "ferromagnetic", "kind_of_order_is_decided_in_this_method": false, "net_moment_μB_per_formula_unit": 1.4, "formation_energy_with_spin_orbit_eV_per_atom": -1.431, "band_gap_with_spin_orbit_eV": 0.0, "states_at_fermi_level_with_spin_orbit_per_eV_per_atom": 0.3, "dimensions_of_bonding": 3, "is_polar": false, "nearest_neighbours_Å": {"Ir–O": 1.91, "Sc–O": 2.09, "Bi–O": 2.15}, "neighbours": {"Bi": "6 O (2 at 2.15, 2 at 2.20 and 2 at 2.26 Å) [BiO₆ octahedron, angles 77 to 99°]", "Sc": "6 O (2 at 2.09 and 4 at 2.15 Å) [ScO₆ octahedron, angles 70 to 110°]", "Ir": "6 O (2 at 1.91 and 4 at 2.02 Å) [IrO₆ octahedron, angles 76 to 104°]", "O1": "1 Sc at 2.09 Å and 2 Bi at 2.15 Å", "O2": "1 Ir at 1.91 Å and 2 Bi at 2.26 Å", "O3": "1 Ir at 2.02 Å, 1 Sc at 2.15 Å and 1 Bi at 2.20 Å"}, "shortest_distances_of_other_pairs_Å": {"Bi–Bi": 3.34, "Sc–Ir": 3.35, "Bi–Ir": 3.82, "Bi–Sc": 3.82}, "lowest_mixture_of_other_formulas": [{"formula": "Bi3IrO7", "space_group": "P-1", "share_of_atoms": 0.458, "formation_energy_eV_per_atom": -1.172, "structure_is_by_analogy": true}, {"formula": "Bi3Ir3O11", "space_group": "Pn-3", "share_of_atoms": 0.236, "formation_energy_eV_per_atom": -1.102, "structure_is_from": "the Materials Project"}, {"formula": "Sc2O3", "space_group": "Ia-3", "share_of_atoms": 0.208, "formation_energy_eV_per_atom": -3.857, "structure_is_from": "the Materials Project"}, {"formula": "O2", "space_group": "C2/m", "share_of_atoms": 0.097, "formation_energy_eV_per_atom": -0.028, "structure_is_from": "the Materials Project"}], "energy_above_that_mixture_meV_per_atom": 102}, "structure": {"cell": {"a": 6.87, "b": 6.868, "c": 6.698}, "sites": [["Bi", "4k", 0, 0, 0.2505], ["Sc", "2b", 0.5, 0, 0], ["Ir", "2c", 0.5, 0, 0.5], ["O", "4g", 0.1959, 0, 0], ["O", "4h", 0.222, 0, 0.5], ["O", "8n", 0, 0.3198, 0.2624]], "relaxed_in": "r²SCAN", "before_relaxation": {"source": "a calculated one from the Alexandria database", "space_group": "Cmmm", "cell": {"a": 7.025, "b": 7.043, "c": 6.723}, "sites": [["Bi", "4k", 0, 0, 0.2504], ["Sc", "2b", 0.5, 0, 0], ["Ir", "2c", 0.5, 0, 0.5], ["O", "4g", 0.1995, 0, 0], ["O", "4h", 0.2276, 0, 0.5], ["O", "8n", 0, 0.322, 0.2645]]}}, "notes_on_the_results": {"notes": ["Through its 6 O, Bi shares edges with 2 Bi, and corners with 4 Sc and 4 Ir. Through its 6 O, Sc shares edges with 2 Ir, and corners with 8 Bi. Through its 6 O, Ir shares edges with 2 Sc, and corners with 8 Bi.", "The formation energy is relative to rhombohedral Bi, hcp Sc (ferromagnetic in r²SCAN, unlike the real metal; the moments lower that metal by about 40 meV per Sc atom), fcc Ir and O₂ molecules.", "The magnetic order is undecided, since the lowest states are too close to rank with confidence.", "The run with the coupling was started afresh, and also from larger moments. The starts ended within 0.1 meV per atom of each other, and the first is given.", "With spin–orbit coupling, Ir's spin density can point many ways within each atom, and r²SCAN has no unique form for that. The run with it takes the locally collinear form, which follows the spin's direction at each point. The gap and Ir's spin can depend strongly on that choice, and on the code. The projected form, which is the DFT code's default and takes only the spin along one axis, tends to give narrower gaps, and the multicollinear form wider ones. None is known to be the most accurate. We haven't tested this form's energies or densities of states against another code."]}, "run_times": {"relaxation_and_ground_state": ["The learned potential PET-MAD, first guess at the structure, which DFT may not use (12 atoms): 10 s on 4 vCPUs (AMD EPYC).", "r²SCAN single point, 5 runs (12 atoms): from 9 s (192 k-points, light settings) to 19 s (256 k-points, spin-polarised, light settings) on 4 vCPUs (AMD EPYC), summing to 72 s.", "r²SCAN single point, 7 runs (spin-polarised): from 11 s (24 atoms, 96 k-points, light settings) to 49 s (24 atoms, 288 k-points) on 16 vCPUs (AMD EPYC), summing to 2.2 min.", "r²SCAN relaxation, 2 runs (spin-polarised): 16 s (12 atoms, 256 k-points, 7 steps) and 20 s (24 atoms, 120 k-points, 6 steps) on 16 vCPUs (AMD EPYC).", "r²SCAN single point with band energies (12 atoms, 576 k-points, bands at 236 k-points, spin-polarised): 25 s on 16 vCPUs (AMD EPYC).", "r²SCAN single point (12 atoms, 108 k-points, with the density of states on a finer mesh, spin-polarised): 57 s on 4 vCPUs (Intel Xeon).", "r²SCAN+SOC single point, 2 runs (12 atoms, 108 k-points, with the density of states on a finer mesh): 4.2 to 8.5 min each on 4 vCPUs (Intel Xeon).", "Together these used 1.9 vCPU-hours."]}}